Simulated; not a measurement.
{"formula": "CdZn4Te5", "space_group": "P3m1", "property": "second-order optical susceptibility", "method": {"name": "r²SCAN perturbation theory to third order, for the electrons at low frequency with the ions held, on the structure from r²SCAN+rVV10", "program": "The DFT code, with our own scripts for the figures over directions", "known_error": "In our tests on CdTe, ZnGeP₂, GaAs and ZnO, whose gaps in r²SCAN are under 1.5 eV, the largest entries were 1.2, 1.2, 1.35 and 3.2 times those measured with infrared light (ZnO's by Zu et al., arXiv:2304.14532), and a smaller entry was far rougher."}, "notes": ["The response has local fields but no excitons, and keeps r²SCAN's own gap, which is about 1.5 eV on its k-mesh, though a mesh can miss the band edges.", "d is half of χ⁽²⁾, in Voigt's notation with x along a and z along c. Symmetry, and Kleinman's at low frequency, gives the entries that aren't listed, and all change sign in the inverted crystal.", "A powder's d is Kurtz and Perry's root mean square over orientations, which ignores phase matching. The largest d is a size, without its sign.", "The values leave out spin–orbit coupling.", "The remaining notes are on the crystal's structure and ground state.", "The gap in r²SCAN+rVV10 is typically 20 to 30% too narrow, by our tests.", "With spin–orbit coupling a gap in r²SCAN+rVV10 is usually too narrow, so it needn't be nearer the real one than the gap without."], "caution": "The crystal's structure or ground state is in some doubt; see the notes after the results.", "values": {"powder_d_pm_per_V": 30.1, "largest_d_with_pump_and_harmonic_polarised_alike_pm_per_V": 66.6, "light_polarised_for_that_d": "along c", "d_pm_per_V": {"d33": 66.6, "d31": -22.0, "d22": -1.24}, "refractive_indices_for_light_polarised": {"across c": 2.745, "along c": 2.788}, "miller_ratio_pm_per_V": 0.104}, "structure": {"cell": {"a": 4.34, "c": 35.983}, "sites": [["Cd", "1a", 0, 0, 0], ["Cd", "1a", 0, 0, 0.2073], ["Zn", "1a", 0, 0, 0.4069], ["Zn", "1a", 0, 0, 0.602], ["Zn", "1a", 0, 0, 0.7971], ["Zn", "1b", "1/3", "2/3", 0.1017], ["Zn", "1b", "1/3", "2/3", 0.3093], ["Zn", "1b", "1/3", "2/3", 0.5044], ["Zn", "1b", "1/3", "2/3", 0.6995], ["Zn", "1b", "1/3", "2/3", 0.8944], ["Te", "1a", 0, 0, 0.0779], ["Te", "1a", 0, 0, 0.2852], ["Te", "1a", 0, 0, 0.4802], ["Te", "1a", 0, 0, 0.6754], ["Te", "1a", 0, 0, 0.8705], ["Te", "1b", "1/3", "2/3", 0.1748], ["Te", "1b", "1/3", "2/3", 0.3827], ["Te", "1b", "1/3", "2/3", 0.5778], ["Te", "1b", "1/3", "2/3", 0.7729], ["Te", "1b", "1/3", "2/3", 0.9675]], "relaxed_in": "r²SCAN+rVV10", "starting_structure": "a calculated one from the Alexandria database"}, "ground_state": {"method": "r²SCAN+rVV10", "program": "dft", "energy_above_hull_meV_per_atom": 18, "magnetic_order": "none"}, "notes_on_the_results": {"notes": ["Miller's ratio is the powder's d over the cube of the mean linear susceptibility. The run bounds its own numerical error at 0.03 pm/V in an entry of d.", "The remaining notes are on the crystal's structure and ground state.", "The ground state's band edges weren't searched for again with spin–orbit coupling, so its gap with that may be too wide."]}, "run_times": {"this_property": ["r²SCAN DFPT Raman tensors and χ⁽²⁾ with their ground state (20 atoms, 36 k-points, 242-point k-mesh for the density and further k-points of its own for the field's response): 74 min on 16 vCPUs (Intel Xeon)."]}}